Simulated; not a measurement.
{"material": "amorphous Si₂₉Se₄₀Te₃₁", "family": "selector and phase-change alloys", "design": {"base": "Te", "second": "Se", "second_percent": 40, "third": "Si", "third_percent": 29, "fourth": null, "fourth_percent": 0}, "nominal_atomic_percent": {"Se": 40.0, "Si": 29.0, "Te": 31.0}, "method": "One cell of this glass, which learned potentials quenched from the melt and DFT then relaxed. One cell's values scatter about the glass's. The melts were cooled under a load, which was chosen to bring six trial glasses near their measured densities. So fast a quench leaves more disorder than a real glass has, and the composition may really crystallise or unmix. VASP then calculated the cells in r²SCAN+rVV10 at one k-point, without spin. A cell counts as relaxed if no force is over 0.15 eV/Å. A learned potential proposes how the ions follow a strain or a field, and directions in which it slides are pinned. That can leave one cell's modulus a fifth too high. The moduli are Voigt's averages, an upper bound. Neighbours are counted within 0.4 Å of the sum of their covalent radii but not across four-membered rings, and their means are over the atoms. The mean bond length averages each kind of bond's median. The formation energy is from the elements' crystals and molecules, whose runs had their own cutoff and k-meshes, with no correction. The electrons' responses are plain r²SCAN's. The spectrum is of independent electrons on a finer mesh, with the empty bands raised by HSE06's shift. Tauc's line is fitted where α is 100,000 to 400,000 per cm. The index is at 1550 nm, from that spectrum alone. The index leaves out the defects' absorption, below the Tauc gap or under 0.25 eV in r²SCAN. A nearly gapless cell's index can be a fifth from the others'.", "check_against_measurements": {"summary": "Against measurements on chalcogenide films and glasses, this method's mean error, and its root-mean-square error in a change, were: density 3% low and 4% (32 cases, and 1 with no value); Young's modulus 14% low and 20% (32 cases); index 7% high and 11% (18 cases); dielectric constant κ 4% high and 24% (8 cases, and 2 with no value); Tauc gap 22% low and 29% (27 cases). Over amorphous materials of all sorts, they were 1% high and 2% for 50 bond lengths, and 1% high and 13% for 53 coordination numbers. Between like materials the Tauc gap did no better than predicting no change. There were too few cases to judge dielectric constant κ. No formation energy or thermal conductivity was compared.", "properties": {"density": {"bar": "met", "least_change_taken_as_resolved": "10%"}, "Young's modulus": {"bar": "missed, with an error in a change of 20%, against a bar of 13% and 44% for predicting no change", "least_change_taken_as_resolved": "22%"}, "refractive index": {"bar": "missed, with an error in a change of 11%, against a bar of 3.5% and 22% for predicting no change", "least_change_taken_as_resolved": "13%"}, "mean bond length": {"bar": "missed, with an error in a change of 2.7% among films, against a bar of 2% and 22% for predicting no change", "least_change_taken_as_resolved": "4%"}, "mean coordination number": {"bar": "missed, with an error in a change of 13% (15% among films), against a bar of 10% and 69% for predicting no change", "least_change_taken_as_resolved": "17%"}}, "failed": {"Tauc gap, between like materials": "an error in a change of 29%, against a bar of 9% and 24% for predicting no change"}}, "atoms_in_the_cell": {"Se": 40, "Si": 29, "Te": 31}, "density_g_per_cm3": 3.768, "youngs_modulus_gpa": 10.454, "mean_coordination": 2.6, "mean_bond_length_angstrom": 2.413, "formation_energy_ev_per_atom": -0.23, "bulk_modulus_gpa": 9.003, "shear_modulus_gpa": 4.001, "failures": [], "structure_from_the_learned_potential": {"cubic_cell_side_angstrom": 15.121, "positions_angstrom": {"Se": [[13.758, 4.482, 1.481], [11.475, 7.568, 6.413], [1.112, 2.114, 13.004], [5.902, 9.885, 5.214], [4.237, 0.568, 12.762], [4.031, 4.411, 11.943], [9.853, 1.413, 4.751], [13.401, 10.186, 5.082], [7.82, 6.792, 6.185], [15.104, 7.769, 7.71], [12.413, 6.619, 9.678], [10.477, 3.744, 7.433], [6.619, 4.965, 9.222], [11.651, 7.529, 2.77], [2.451, 5.751, 3.054], [3.544, 3.451, 0.355], [9.22, 10.671, 3.468], [10.755, 13.213, 11.287], [11.058, 1.325, 1.05], [1.45, 14.618, 7.589], [13.281, 1.121, 6.132], [0.599, 4.825, 10.199], [8.176, 3.02, 14.28], [7.827, 14.389, 12.893], [14.67, 6.759, 4.347], [0.839, 5.437, 13.727], [5.641, 8.574, 8.739], [6.193, 5.086, 2.573], [2.828, 2.031, 9.625], [11.08, 1.333, 12.653], [9.187, 7.906, 9.622], [3.999, 13.096, 5.234], [9.77, 4.486, 10.95], [12.502, 2.032, 9.719], [11.3, 4.564, 14.224], [2.93, 7.55, 11.309], [2.038, 10.998, 7.224], [14.147, 4.366, 7.017], [8.727, 10.263, 7.224], [9.723, 4.189, 2.577]], "Si": [[5.328, 3.537, 4.022], [3.085, 13.027, 7.333], [4.139, 5.292, 1.591], [3.082, 2.329, 11.871], [10.016, 3.305, 0.513], [9.397, 12.952, 3.403], [7.86, 11.07, 5.282], [8.592, 8.911, 11.617], [9.967, 3.33, 12.873], [11.084, 2.402, 3.067], [2.522, 14.884, 9.593], [6.199, 5.387, 7.006], [12.818, 8.039, 4.651], [7.042, 7.107, 9.855], [12.885, 8.259, 8.085], [3.35, 4.558, 4.788], [8.985, 12.441, 12.541], [9.552, 0.01, 11.593], [0.926, 6.517, 11.697], [10.341, 2.8, 9.506], [2.028, 0.018, 13.174], [2.235, 11.647, 5.022], [3.106, 5.068, 13.948], [7.006, 8.804, 6.906], [11.412, 15.025, 5.491], [14.931, 10.682, 3.442], [14.355, 5.859, 8.733], [12.565, 2.834, 7.598], [13.703, 6.603, 2.283]], "Te": [[4.645, 13.55, 9.212], [0.363, 13.054, 4.057], [3.836, 6.199, 6.638], [12.361, 10.436, 9.319], [4.156, 7.089, 14.978], [14.422, 8.412, 11.627], [10.691, 9.193, 12.964], [13.297, 12.642, 7.952], [1.784, 11.61, 14.713], [2.033, 2.641, 5.729], [6.734, 3.135, 6.051], [4.958, 1.225, 3.041], [7.375, 11.088, 11.204], [4.253, 11.704, 13.339], [5.989, 12.748, 1.838], [2.11, 9.623, 3.557], [13.878, 10.492, 1.159], [1.509, 14.271, 0.35], [10.701, 13.59, 7.431], [13.481, 3.051, 3.653], [11.869, 13.567, 3.478], [1.074, 13.734, 11.317], [14.901, 7.997, 0.51], [8.513, 1.076, 9.579], [8.452, 13.94, 1.27], [9.772, 11.259, 14.632], [2.203, 1.364, 3.332], [1.744, 9.737, 12.099], [5.833, 10.62, 0.182], [7.813, 13.606, 5.278], [6.83, 7.239, 12.332]]}}, "structure_relaxed_by_dft": {"cubic_cell_side_angstrom": 15.175, "positions_angstrom": {"Se": [[13.828, 4.438, 1.497], [11.502, 7.576, 6.365], [1.115, 2.103, 13.067], [5.932, 9.99, 5.253], [4.221, 0.523, 12.763], [4.035, 4.384, 11.961], [9.891, 1.421, 4.789], [13.463, 10.217, 5.073], [7.849, 6.866, 6.242], [15.114, 7.777, 7.713], [12.408, 6.676, 9.675], [10.514, 3.739, 7.465], [6.654, 5.025, 9.254], [11.736, 7.572, 2.719], [2.487, 5.725, 3.077], [3.571, 3.426, 0.349], [9.279, 10.724, 3.508], [10.744, 13.302, 11.33], [11.093, 1.353, 1.074], [1.444, 14.62, 7.616], [13.337, 1.125, 6.148], [0.525, 4.871, 10.275], [8.227, 3.124, 14.346], [7.809, 14.479, 12.936], [14.696, 6.729, 4.362], [0.862, 5.395, 13.789], [5.651, 8.64, 8.759], [6.212, 5.055, 2.563], [2.814, 2.03, 9.646], [11.102, 1.369, 12.709], [9.211, 7.972, 9.682], [4.021, 13.162, 5.227], [9.848, 4.542, 10.993], [12.511, 2.007, 9.763], [11.385, 4.59, 14.282], [2.953, 7.525, 11.375], [2.093, 11.014, 7.185], [14.205, 4.337, 7.089], [8.783, 10.318, 7.251], [9.784, 4.217, 2.605]], "Si": [[5.351, 3.543, 4.059], [3.11, 13.055, 7.324], [4.158, 5.264, 1.588], [3.071, 2.308, 11.9], [10.077, 3.345, 0.529], [9.466, 13.006, 3.376], [7.916, 11.143, 5.311], [8.611, 8.98, 11.673], [10.021, 3.395, 12.928], [11.118, 2.412, 3.103], [2.506, 14.942, 9.61], [6.236, 5.442, 7.039], [12.872, 8.065, 4.631], [7.057, 7.175, 9.883], [12.891, 8.287, 8.051], [3.36, 4.539, 4.825], [8.99, 12.536, 12.607], [9.558, 0.057, 11.669], [0.931, 6.554, 11.781], [10.376, 2.835, 9.555], [2.007, 15.168, 13.213], [2.269, 11.688, 4.985], [3.125, 5.025, 13.978], [7.029, 8.889, 6.938], [11.454, 15.085, 5.523], [14.99, 10.705, 3.424], [14.358, 5.891, 8.78], [12.6, 2.815, 7.637], [13.762, 6.568, 2.285]], "Te": [[4.635, 13.598, 9.231], [0.413, 13.086, 4.003], [3.853, 6.186, 6.674], [12.409, 10.476, 9.293], [4.164, 7.062, 15.022], [14.521, 8.469, 11.71], [10.695, 9.327, 13.002], [13.305, 12.748, 8.062], [1.825, 11.567, 14.732], [2.019, 2.622, 5.718], [6.794, 3.202, 6.073], [5.013, 1.214, 3.138], [7.392, 11.154, 11.265], [4.304, 11.701, 13.38], [6.0, 12.758, 1.845], [2.118, 9.634, 3.548], [13.938, 10.421, 1.145], [1.521, 14.28, 0.32], [10.72, 13.702, 7.479], [13.535, 3.028, 3.673], [11.929, 13.669, 3.467], [1.051, 13.798, 11.326], [15.041, 7.956, 0.548], [8.492, 1.159, 9.696], [8.461, 13.948, 1.239], [9.743, 11.382, 14.721], [2.238, 1.379, 3.305], [1.824, 9.739, 12.285], [5.799, 10.603, 0.234], [7.869, 13.676, 5.229], [6.828, 7.303, 12.365]]}}, "run_times": ["melt and quench on a learned NEP in LAMMPS, and an anneal on PET-MAD-S 1.6, 6 runs (100 atoms): 883 to 1,021 s each on 4 vCPUs (AMD EPYC).", "r²SCAN+rVV10 relaxation in VASP, 6 runs (100 atoms): 470 to 5,149 s each on 16 vCPUs (AMD EPYC, Intel Xeon).", "r²SCAN response to a field in VASP, 4 runs (100 atoms): 2,317 to 3,866 s each on 16 vCPUs (AMD EPYC).", "r²SCAN+rVV10 force constants in VASP, 4 runs (100 atoms): 664 to 833 s each on 16 vCPUs (AMD EPYC, Intel Xeon).", "r²SCAN+rVV10 elastic constants in VASP, 6 runs (100 atoms): 1,077 to 2,257 s each on 16 vCPUs (AMD EPYC, Intel Xeon).", "HSE06 levels in VASP, 4 runs (100 atoms): 177 to 323 s each on 16 vCPUs (AMD EPYC).", "r²SCAN optical spectrum in VASP, 4 runs (100 atoms): 586 to 946 s each on 16 vCPUs (AMD EPYC)."]}